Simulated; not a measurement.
{"material": "amorphous SiO₂/largely crystalline HfO₂ with an oxide layer of 75% Nd and 25% Mo", "family": "dipole layers between amorphous silica and largely crystalline hafnia", "design": {"dopant": "Nd", "codopant": "Mo", "share": 25}, "added_cations_1e14_per_cm2": {"Mo": 1.81, "Nd": 5.44}, "method": "Learned potentials made this structure. NEP89 quenched the two films, and PET-MAD relaxed them, and then, with every mass set to 25 u, melted the middle of the stack at 5000 K, held it at 3200 K for 4.5 ps, cooled it to 1400 K in 9 ps and then to 100 K, and relaxed it. r²SCAN in our DFT code at 500 eV (PAW, Γ point, dipole correction) then relaxed it for up to 12 steps, towards 0.12 eV/Å. Atoms tagged 0 stayed where the potentials put them, and those tagged 2 moved as one body. The undoped stacks' and crystalline oxides' values were calculated beforehand in our DFT code, with the same PAW files. A threshold shift is the vacuum step of a blank, which is the same stack with a layer of HfO₂, less this stack's. The learned potential is poor for open 4f shells, so it melted La in place of Nd, and only the DFT relaxation tells the two apart. There Nd is trivalent, with its 4f electrons held in the core, so their levels are left out of the gap.", "check_against_measurements": "This method missed its check: for six elements, differences between mean shifts were 0.32 V off, where 0.25 was allowed and predicting no change gives 0.44. That supports a large change's direction, and not its size. The other quantities are unchecked. No measured shift was compared for Mo. No measured shift was compared for Nd.", "limits": "There is no silicon channel, gate metal or fixed charge, and the layer was put at the interface by hand. The potentials have no explicit long-range electrostatics. PET-MAD's energies favour large dipoles more than r²SCAN's do, so it probably exaggerates differences between layers. The slab's free faces can set its gap. The melt's height is fixed by an assumed volume for each oxide, which the added thickness mostly repeats.", "note": "This is one small glass. Its step scatters from glass to glass by 0.6 to 1.2 V, depending on the layer, so only the mean of many is a prediction. A state's shares are as our DFT code divides it among the atoms, and another division would give other shares.", "caution": "Some of these results are doubtful; see the notes after them.", "zero_of_the_shifts": "The blank only adds HfO₂ to HfO₂, which should shift nothing, yet its vacuum step lies 0.26 ± 0.05 V from that of the stack with no layer, for an unknown cause. So the zero of these shifts is unsure by about that much, and those from the blank were mostly more negative than the measured ones.", "threshold_shift_of_all_cells_V": {"mean": -0.444, "standard_error": 0.076, "cells": 126, "mean_from_the_stack_with_no_layer": -0.181}, "r2SCAN": {"vacuum_step_hafnia_less_silica_eV": -1.79, "slab_gap_eV": 2.261, "highest_filled_state_shares": {"O": 0.94, "Si": 0.04, "Hf": 0.0, "Mo": 0.0, "Nd": 0.01}, "lowest_empty_state_shares": {"O": 0.38, "Si": 0.0, "Hf": 0.03, "Mo": 0.58, "Nd": 0.02}, "threshold_shift_V": 0.421, "largest_force_left_eV_per_angstrom": 0.086, "dopants": {"Mo": {"effective_coordination_number": 4.08, "oxygen_bond_angstrom": 1.782, "share_of_its_oxygens_on_Si": 0.0, "share_of_its_oxygens_on_Hf": 0.38}, "Nd": {"effective_coordination_number": 5.89, "oxygen_bond_angstrom": 2.402, "share_of_its_oxygens_on_Si": 0.39, "share_of_its_oxygens_on_Hf": 0.45}}, "Si_O_Si_bridges": 43, "oxygens_on_one_Si": 10, "O_O_bonds": 0}, "structure_from_the_learned_potentials": {"cell_angstrom": [10.5, 10.5, 30.0], "elements": "O O Si O O O O Si Si O O Si O O O Si O O Si Si Si O O Si O O O Si O O Si Si O O O O O Si Si O O O Si Si O O Si O O Si O O O O O O O O O Si O Si Si O O O O Si Si O O Si Hf O O O Hf Hf O O O Hf O Hf O Hf Hf O O Hf Hf O O O O Hf O O O O Hf Hf O Hf Hf O O O O O O O O O Hf Hf Hf Hf O O O O O Hf O O Hf O O O O Hf O O O Hf Hf O O O Hf O O O O O Mo O O O O Nd Nd O Nd O Mo Nd O Nd Nd O O O O O O", "tags": "10001011101011000110110111110011001110110101000100010101111001010000100011221212111121222222212221121212211211221112122212211111111212221122122111111111111111111111111", "positions_angstrom": [[9.517, 2.744, 10.616], [0.514, 7.755, 8.177], [7.578, 5.099, 6.215], [5.448, 2.96, 7.569], [0.122, 0.632, 11.447], [6.96, 9.418, 5.998], [10.08, 9.831, 15.881], [7.755, 8.662, 11.999], [2.545, 0.63, 9.484], [1.35, 4.02, 5.631], [1.082, 2.474, 14.181], [0.034, 3.964, 6.615], [1.302, 1.634, 9.48], [4.159, 9.227, 12.604], [3.249, 5.728, 5.861], [6.077, 6.374, 8.469], [7.47, 6.648, 5.641], [9.792, 6.346, 9.862], [10.287, 1.499, 10.071], [3.808, 7.034, 6.625], [5.784, 4.602, 10.597], [7.099, 3.783, 10.359], [5.039, 7.69, 5.796], [10.314, 9.782, 12.238], [0.743, 6.388, 12.063], [8.735, 9.806, 12.648], [6.261, 0.842, 10.947], [4.192, 4.472, 13.088], [6.71, 7.757, 7.902], [0.316, 5.029, 7.807], [6.313, 10.197, 9.843], [3.757, 9.111, 11.038], [4.504, 6.445, 7.999], [2.979, 3.756, 7.702], [7.383, 9.073, 10.48], [2.871, 0.028, 10.983], [8.547, 7.216, 12.059], [4.164, 3.02, 8.526], [9.979, 7.064, 11.286], [0.803, 9.634, 13.515], [4.05, 3.232, 5.378], [1.853, 5.874, 9.761], [5.555, 2.891, 5.963], [0.982, 9.336, 15.189], [9.461, 0.794, 8.809], [3.743, 1.508, 8.935], [9.966, 0.881, 7.279], [4.915, 9.287, 9.932], [0.534, 10.145, 6.967], [2.902, 4.169, 6.111], [2.411, 9.718, 8.706], [5.981, 6.14, 10.055], [6.595, 4.036, 5.451], [5.581, 4.666, 12.229], [0.008, 2.388, 7.003], [10.485, 8.612, 11.131], [4.92, 8.329, 15.073], [3.145, 5.493, 12.306], [2.894, 7.776, 10.987], [0.559, 6.25, 8.818], [9.084, 4.483, 6.049], [5.258, 9.239, 13.8], [1.488, 8.949, 7.621], [4.498, 3.903, 9.853], [8.576, 0.774, 6.469], [6.12, 1.372, 5.788], [6.996, 5.216, 7.75], [7.029, 0.372, 6.724], [2.204, 6.33, 11.302], [2.605, 8.134, 6.735], [6.599, 0.377, 8.348], [6.583, 7.89, 6.278], [4.446, 3.926, 16.592], [2.752, 9.125, 20.977], [6.402, 5.568, 24.614], [1.483, 0.32, 22.808], [4.11, 3.674, 20.489], [2.594, 9.067, 23.09], [0.97, 2.07, 17.104], [9.26, 3.818, 22.609], [6.81, 8.836, 17.086], [6.93, 5.644, 18.95], [8.27, 10.325, 18.774], [9.433, 4.092, 20.428], [3.96, 2.07, 24.578], [8.881, 8.881, 17.155], [0.008, 0.317, 24.195], [4.013, 0.321, 22.614], [9.208, 2.07, 24.569], [2.597, 2.07, 23.099], [7.844, 5.567, 23.086], [9.207, 5.573, 24.565], [6.403, 9.063, 24.614], [5.333, 1.968, 20.598], [1.151, 2.068, 24.622], [5.258, 0.314, 24.199], [4.01, 3.817, 22.614], [2.352, 4.621, 16.313], [8.089, 7.413, 18.924], [6.729, 3.816, 22.807], [3.885, 7.385, 20.407], [5.257, 7.315, 24.192], [10.474, 5.821, 19.912], [5.258, 3.816, 24.2], [7.846, 2.067, 23.092], [8.042, 5.693, 20.949], [5.813, 4.337, 19.835], [1.48, 3.818, 22.808], [5.513, 7.128, 19.25], [7.979, 9.088, 20.958], [9.258, 7.317, 22.603], [6.73, 0.316, 22.804], [3.225, 5.525, 20.915], [7.531, 4.513, 15.034], [9.32, 0.185, 20.495], [0.005, 3.818, 24.197], [6.634, 8.938, 19.288], [2.594, 5.57, 23.092], [1.15, 5.57, 24.616], [9.262, 0.322, 22.607], [5.236, 9.059, 20.774], [4.008, 7.315, 22.608], [6.403, 2.064, 24.618], [4.259, 0.306, 20.461], [8.468, 2.065, 20.782], [3.382, 3.373, 18.552], [1.791, 2.043, 19.043], [5.537, 0.082, 18.766], [8.345, 4.177, 18.741], [3.682, 2.971, 12.893], [1.227, 7.8, 15.61], [0.005, 7.317, 24.189], [2.785, 1.989, 20.897], [1.477, 7.318, 22.797], [3.96, 9.066, 24.564], [7.844, 9.067, 23.084], [9.426, 7.357, 20.47], [10.456, 8.277, 18.355], [6.728, 7.317, 22.797], [1.152, 9.065, 24.614], [1.491, 9.23, 19.353], [9.209, 9.068, 24.56], [3.958, 5.57, 24.57], [0.09, 8.999, 20.836], [2.924, 0.21, 18.799], [6.582, 8.519, 13.126], [8.745, 3.32, 15.427], [2.604, 7.611, 18.859], [0.416, 0.551, 19.355], [2.314, 10.242, 15.47], [5.467, 2.299, 16.921], [6.924, 2.117, 18.751], [0.656, 6.323, 17.15], [5.2, 0.276, 14.295], [2.923, 0.995, 13.359], [0.565, 3.246, 19.864], [1.579, 3.026, 15.752], [7.67, 2.347, 11.864], [8.298, 2.216, 16.693], [6.64, 6.774, 15.481], [4.508, 10.484, 16.59], [8.853, 7.101, 16.287], [4.568, 4.772, 14.665], [10.327, 4.193, 15.843], [8.912, 2.348, 14.0], [5.885, 5.263, 17.196], [3.261, 2.314, 15.646]]}, "structure_after_r2SCAN": {"cell_angstrom": [10.5, 10.5, 30.0], "elements": "O O Si O O O O Si Si O O Si O O O Si O O Si Si Si O O Si O O O Si O O Si Si O O O O O Si Si O O O Si Si O O Si O O Si O O O O O O O O O Si O Si Si O O O O Si Si O O Si Hf O O O Hf Hf O O O Hf O Hf O Hf Hf O O Hf Hf O O O O Hf O O O O Hf Hf O Hf Hf O O O O O O O O O Hf Hf Hf Hf O O O O O Hf O O Hf O O O O Hf O O O Hf Hf O O O Hf O O O O O Mo O O O O Nd Nd O Nd O Mo Nd O Nd Nd O O O O O O", "tags": "10001011101011000110110111110011001110110101000100010101111001010000100011221212111121222222212221121212211211221112122212211111111212221122122111111111111111111111111", "positions_angstrom": [[9.634, 3.006, 10.324], [0.514, 7.755, 8.177], [7.578, 5.099, 6.215], [5.448, 2.96, 7.569], [-0.172, 0.846, 11.39], [6.96, 9.418, 5.998], [10.07, 10.019, 15.726], [7.706, 8.724, 12.015], [2.536, 0.641, 9.455], [1.35, 4.02, 5.631], [0.999, 2.615, 14.006], [0.034, 3.964, 6.615], [1.313, 1.651, 9.421], [4.065, 9.293, 12.593], [3.249, 5.728, 5.861], [6.077, 6.374, 8.469], [7.47, 6.648, 5.641], [9.786, 6.405, 9.857], [10.292, 1.653, 9.945], [3.808, 7.034, 6.625], [5.78, 4.614, 10.579], [7.092, 3.817, 10.3], [5.039, 7.69, 5.796], [10.225, 9.941, 12.152], [0.726, 6.553, 12.037], [8.684, 9.861, 12.679], [6.336, 0.902, 10.951], [4.155, 4.571, 13.004], [6.71, 7.757, 7.902], [0.316, 5.029, 7.807], [6.308, 10.253, 9.859], [3.696, 9.194, 11.028], [4.504, 6.445, 7.999], [2.979, 3.756, 7.702], [7.337, 9.09, 10.487], [2.784, 0.102, 10.989], [8.532, 7.302, 12.059], [4.164, 3.02, 8.526], [9.951, 7.19, 11.247], [0.801, 9.894, 13.361], [4.05, 3.232, 5.378], [1.844, 5.887, 9.76], [5.555, 2.891, 5.963], [0.963, 9.538, 15.02], [9.461, 0.794, 8.809], [3.743, 1.508, 8.935], [9.966, 0.881, 7.279], [4.877, 9.403, 9.958], [0.534, 10.145, 6.967], [2.902, 4.169, 6.111], [2.411, 9.718, 8.706], [5.976, 6.158, 10.051], [6.595, 4.036, 5.451], [5.564, 4.719, 12.194], [0.008, 2.388, 7.003], [10.408, 8.762, 11.06], [4.813, 8.55, 15.072], [3.149, 5.648, 12.263], [2.832, 7.876, 10.896], [0.559, 6.25, 8.818], [9.084, 4.483, 6.049], [5.172, 9.387, 13.766], [1.488, 8.949, 7.621], [4.492, 3.909, 9.844], [8.576, 0.774, 6.469], [6.12, 1.372, 5.788], [6.996, 5.216, 7.75], [7.029, 0.372, 6.724], [2.177, 6.432, 11.269], [2.605, 8.134, 6.735], [6.599, 0.377, 8.348], [6.583, 7.89, 6.278], [4.345, 4.134, 16.464], [2.644, 9.282, 20.724], [6.298, 5.715, 24.363], [1.378, 0.467, 22.557], [4.004, 3.815, 20.247], [2.49, 9.214, 22.839], [0.838, 2.245, 16.892], [9.155, 3.966, 22.359], [6.761, 8.958, 16.878], [6.834, 5.767, 18.746], [8.184, 10.485, 18.552], [9.32, 4.218, 20.186], [3.855, 2.217, 24.328], [8.825, 9.038, 16.94], [-0.097, 0.464, 23.944], [3.908, 0.468, 22.363], [9.104, 2.217, 24.319], [2.492, 2.217, 22.848], [7.739, 5.715, 22.836], [9.102, 5.72, 24.315], [6.299, 9.21, 24.364], [5.232, 2.104, 20.37], [1.046, 2.215, 24.371], [5.154, 0.462, 23.948], [3.906, 3.964, 22.364], [2.237, 4.829, 16.098], [8.005, 7.544, 18.67], [6.625, 3.963, 22.556], [3.785, 7.535, 20.169], [5.153, 7.462, 23.942], [10.37, 5.927, 19.692], [5.153, 3.963, 23.949], [7.741, 2.214, 22.841], [7.928, 5.831, 20.703], [5.711, 4.403, 19.535], [1.376, 3.965, 22.558], [5.456, 7.254, 19.12], [7.891, 9.224, 20.713], [9.153, 7.464, 22.352], [6.626, 0.464, 22.554], [3.134, 5.673, 20.67], [7.422, 4.752, 15.096], [9.237, 0.329, 20.251], [-0.099, 3.965, 23.947], [6.547, 9.072, 19.067], [2.489, 5.717, 22.842], [1.045, 5.718, 24.365], [9.157, 0.469, 22.357], [5.136, 9.222, 20.544], [3.904, 7.462, 22.358], [6.298, 2.211, 24.368], [4.162, 0.456, 20.212], [8.345, 2.199, 20.544], [3.229, 3.55, 18.341], [1.672, 2.185, 18.799], [5.465, 0.227, 18.538], [8.234, 4.289, 18.5], [3.57, 3.109, 12.798], [1.206, 7.989, 15.339], [-0.1, 7.464, 23.939], [2.69, 2.129, 20.649], [1.372, 7.465, 22.547], [3.856, 9.213, 24.314], [7.739, 9.214, 22.834], [9.345, 7.488, 20.211], [10.377, 8.368, 18.121], [6.623, 7.464, 22.546], [1.047, 9.212, 24.364], [1.407, 9.363, 19.09], [9.105, 9.216, 24.309], [3.854, 5.718, 24.319], [-0.0, 9.129, 20.576], [2.836, 0.368, 18.523], [6.513, 8.617, 13.14], [8.623, 3.52, 15.322], [2.553, 7.77, 18.602], [0.332, 0.673, 19.115], [2.285, 10.438, 15.337], [5.371, 2.514, 16.791], [6.838, 2.243, 18.566], [0.549, 6.498, 16.784], [5.106, 0.452, 14.167], [2.882, 1.119, 13.288], [0.443, 3.326, 19.69], [1.503, 3.202, 15.562], [7.897, 2.372, 11.637], [8.198, 2.341, 16.527], [6.537, 6.995, 15.386], [4.41, 10.755, 16.436], [8.818, 7.291, 16.022], [4.515, 4.917, 14.563], [10.225, 4.376, 15.7], [8.719, 2.665, 13.812], [5.724, 5.546, 17.026], [3.174, 2.468, 15.518]]}, "notes_on_the_results": {"known_limit": "Where our DFT code holds a lanthanide's 4f shell in the core, it uses pslibrary's PAW files with an added f projector. That projector was set by agreement with VASP, so a repeat in VASP isn't wholly independent. "}, "run_times": ["melt and quench of 2 cells with the learned potential PET-MAD, 64 runs (167 atoms): 3,159 to 6,174 s each on 4 vCPUs (AMD EPYC).", "r²SCAN relaxation in our DFT code, 128 runs (167 atoms): 173 to 892 s each on 16 vCPUs (AMD EPYC, Intel Xeon).", "HSE06 single point in our DFT code, 4 runs (167 atoms): 528 to 905 s each on 16 vCPUs (AMD EPYC)."]}